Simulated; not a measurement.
{"step": "Al(acac)(CH3)2* → Al(acac)(CH3)* + CH3*", "abbreviations": {"acac": "acetylacetonate, C5H7O2"}, "face": "Ni₂Al₃(10-11)", "about": "Part of a network of reactions for the thermal atomic layer deposition of Ni2Al3 on itself. The slab was cut from the crystal at rev-vdW-DF2's lattice (a = 4.023, c = 4.895 Å), and is 8.5 Å thick, with its lowest 56% of atoms held and Al outermost. In rev-vdW-DF2 it had the lowest surface energy of 27 endings of 9 low-index faces that aren't polar, each in its smallest cell, at chemical potentials midway between those of the film's equilibria with its two neighbouring solids. In rev-vdW-DF2's tests of this slab with Cl, CO and an adatom, a finer k-mesh than the energies' moved an energy of adsorption by up to 0.01 eV (0.9%), a wider cell (where the site was the same) by 0.01 eV (0.9%), and more held layers by 0.04 eV (2.9%), where the percentages are of those energies' mean size.", "method": "Plane-wave PAW DFT in our DFT code. rev-vdW-DF2 made the structures and vibrations, from starts that learned potentials proposed, and r²SCAN+rVV10, optB88-vdW and RPBE are single points on those structures. optB88-vdW is close kin to rev-vdW-DF2, so their agreement shows little, and RPBE has no dispersion, so it binds large fragments too weakly. A star marks what is adsorbed. Each fragment is alone in its cell on a clean face, where a film that grows is crowded and rough. Energies are electronic, with no zero-point energy unless they say so. The slab is Al96Ni48, with its lowest 80 atoms held, in a cell of 1.93 nm² by 27.5 Å, with a dipole correction. Its k-mesh is 2×2 shifted for structures and 3×3 for energies, which are extrapolated from a Gaussian smearing of 0.2 eV. Each energy had a search for lower electronic states. rev-vdW-DF2's also tested for a magnet, and the other methods have spin only where it found one. Wavenumbers are with the slab held still, so by the reduced mass the stretch of a bond to one of its atoms is too low, by up to about half where that atom is much the lighter. Reactants and products are each at their lowest found, and apart, from runs that aren't among those timed here. Free molecules and solids were relaxed in rev-vdW-DF2 too, in cells and meshes of their own, and each method has one cutoff for them and the slab. Atoms count as bonded within 1.22 times the sum of their covalent radii plus 0.1 Å, and hollows of different stacking aren't told apart.", "search": "The learned potential PET-MAD began 18 scans and 40 guesses with the bonds half made, and refined the lowest, which it also tried at 24 other places. Another learned potential climbed from 32 copies of the lowest tops. DFT tried 2 of the lowest paths, and a lower one may exist. Moves between sites and conformers are taken to be faster than the step. One calculator jumped between all these structures, which is the likely cause of any warning on its trajectory's energy.", "known_errors": ["Against 15 barriers of small molecules on Ru, Rh, Ir and NiAl, derived from measurements (three are those of functionals that match molecular beams, one of them RPBE), the mean absolute error was 0.41 eV (46% of the mean size) in rev-vdW-DF2, 0.50 (55%) in r²SCAN+rVV10, 0.35 (39%) in optB88-vdW and 0.16 (18%) in RPBE. On average rev-vdW-DF2 put the 7 from the gas 0.56 eV (77%) too low, the 5 splittings on the surface 0.29 eV (31%) too low and the 3 recombinations 0.28 eV (22%) too high. In rev-vdW-DF2, 29 differences between them of over 0.2 eV (0.87 on average) were 58% off, and 86% had the right sign. So rev-vdW-DF2 missed our pass mark (0.2 eV and 25%, with differences under 50% off and 85% right in sign). RPBE met it. Trends between faces are barely tested. No measured case had a halogen, a precursor or a large ligand, or was on Mo or a silicide.", "In all 26 whole reactions that were checked against tabulated enthalpies (of metal halides, carbonyls and RuO₄), all four methods put the way from the gaseous precursor to the film too far uphill, by a mean 1.6 to 1.9 eV a molecule (47% to 57% of the mean size). Their spread doesn't show this error, and how it's shared among the steps is unknown.", "A random 162 steps were searched again on PET-MAD alone, about three times as hard and from another seed. In rev-vdW-DF2 its top was over 0.1 eV lower (about 14% of a typical barrier) in 24, and that much higher in 11. Only 10 of the lower ones were converged saddles that lead to the products, and those were at most 0.5 eV lower.", "As a test of the program alone, VASP made r²SCAN+rVV10 single points on the same structures for 1099 steps of smaller fragments without spin. Its barriers differed from our DFT code's by a mean 0.004 eV (0.6% of their mean size), and by at most 0.03."], "outcome": "The top is a saddle that was converged on DFT's forces, with a negative curvature along its mode. DFT relaxations from its two sides gave the structures before and after it. Those could stop at 0.05 eV/Å, so either may be a shelf and no true minimum.", "top_above_the_reactants_eV": {"rev-vdW-DF2": 0.38, "r²SCAN+rVV10": 0.34, "optB88-vdW": 0.44, "RPBE": 0.4, "range": "0.10 eV, 26% of their mean size (0.10 eV without RPBE)"}, "top_above_the_free_molecule_eV": {"rev-vdW-DF2": -2.35, "r²SCAN+rVV10": -2.62, "optB88-vdW": -2.43, "RPBE": -0.47, "range": "2.15 eV, 109% of their mean size (0.27 eV without RPBE)", "signs": "agree"}, "reaction_energy_eV": {"rev-vdW-DF2": -0.31, "r²SCAN+rVV10": -0.25, "optB88-vdW": -0.33, "RPBE": -0.52, "range": "0.27 eV, 77% of their mean size (0.08 eV without RPBE)", "signs": "agree"}, "rates": {"about": "By transition-state theory, at kT/h over the highest in free energy of the top and the two sides, with no tunnelling, diffusion or count of equivalent paths. Where two fragments meet, a constant is per site, and is to be multiplied by both coverages. The adsorbate's atoms vibrate harmonically on a rigid slab, with imaginary modes and those under 50 cm⁻¹ raised to that, which understates the entropy of what is loosely bound.", "°C": [200, 300, 400], "forward": {"rev-vdW-DF2_zero_point_change_to_the_top_eV": 0.0, "rev-vdW-DF2_prefactor_over_the_top_at_300_°C_per_s": "9.6e+11", "log10_rate_constant_per_s": {"rev-vdW-DF2": [7.9, 8.6, 9.1], "r²SCAN+rVV10": [8.4, 9.1, 9.5], "optB88-vdW": [7.3, 8.1, 8.7], "RPBE": [7.8, 8.5, 9.0], "range": [1.1, 1.0, 0.8], "range_without_RPBE": [1.1, 1.0, 0.8]}}, "backward": {"rev-vdW-DF2_zero_point_change_to_the_top_eV": 0.01, "rev-vdW-DF2_prefactor_over_the_top_at_300_°C_per_s": "2.1e+11", "log10_rate_constant_per_s": {"rev-vdW-DF2": [3.9, 5.2, 6.1], "r²SCAN+rVV10": [5.0, 6.1, 6.9], "optB88-vdW": [3.0, 4.4, 5.4], "RPBE": [1.5, 3.2, 4.4], "range": [3.5, 2.9, 2.5], "range_without_RPBE": [2.0, 1.7, 1.5]}}, "from_the_gas": {"about": "Of an ideal gas that is trapped at every collision, and then either leaves or takes this step, on 15 sites a nm².", "collisions_per_site_and_s_at_10_Pa": [6500.0, 5900.0, 5400.0], "log10_chance_per_collision": {"rev-vdW-DF2": [0.0, 0.0, 0.0], "r²SCAN+rVV10": [0.0, 0.0, 0.0], "optB88-vdW": [0.0, 0.0, 0.0], "RPBE": [-3.8, -4.6, -5.1], "range": [3.8, 4.6, 5.1], "range_without_RPBE": [0.0, 0.0, 0.0]}}}, "in_rev-vdW-DF2": {"apart": {"Al(acac)(CH3)2*": "C to 1 Al; O to 1 Al (×2)", "Al(acac)(CH3)*": "Al to 2 Al; O to 1 Al (×2); C to 1 Al", "CH3*": "C to 1 Al"}, "along_the_path": {"before": {"eV_against_the_top_on_the_structures_mesh": -0.25, "parting_Al1–C6_Å": 1.98, "bonded": "C to 1 Al (×2); O to 1 Al (×2)"}, "top": {"eV_against_the_top_on_the_structures_mesh": 0.0, "parting_Al1–C6_Å": 2.11, "bonded": "Al to 3 Al; C to 1 Al (×2); O to 1 Al (×2)"}, "after": {"eV_against_the_top_on_the_structures_mesh": -0.34, "parting_Al1–C6_Å": 3.04, "bonded": "Al to 3 Al; C to 1 Al (×2); O to 1 Al (×2)"}}, "at_the_top": {"bonds_to_the_slab_Å": {"Al1–Al(s)": [2.99, 3.01, 3.06], "C6–Al(s)": [2.32], "C14–Al(s)": [2.14], "O15–Al(s)": [1.91], "O23–Al(s)": [1.89]}, "own_bonds_Å": {"Al1–C2": 1.97, "Al1–C6": 2.11, "C10–C14": 1.52, "Al1–O15": 1.84, "C14–O15": 1.49, "C14–C16": 1.48, "C16–C18": 1.37, "C18–C19": 1.49, "Al1–O23": 1.95, "C18–O23": 1.4}, "bader_charge_e": -1.86, "bader_charges_e": {"Al1": 2.32, "C2": -0.68, "C6": -0.87, "C10": 0.03, "C14": -0.1, "O15": -1.42, "C16": -0.11, "C18": 0.36, "C19": 0.03, "O23": -1.45}, "work_function_eV": {"clean": 3.88, "with_it": 3.64}, "largest_move_of_a_slab_atom_Å": 0.23, "wavenumbers_cm-1": "50i 78 86 105 114 136 145 153 181 192 213 229 257 261 267 273 284 302 360 380 411 438 480 516 529 562 576 596 635 657 689 703 760 830 851 919 993 1003 1009 1050 1139 1164 1190 1220 1276 1346 1355 1357 1396 1403 1409 1413 1415 1422 1438 1567 2819 2900 2906 2916 2925 2955 2970 2986 2989 2994 3004 3023 3051", "structure_Å": "Al1 0.00 0.00 2.48; C2 0.04 -0.40 4.40; H3 1.06 -0.58 4.78; H4 -0.54 -1.32 4.62; H5 -0.40 0.40 5.01; C6 -1.92 0.88 2.42; H7 -1.60 1.78 2.97; H8 -2.78 1.26 1.82; H9 -2.40 0.18 3.12; C10 2.83 2.44 3.12; H11 3.91 2.55 3.31; H12 2.33 2.18 4.07; H13 2.45 3.41 2.77; C14 2.59 1.37 2.06; O15 1.12 1.32 1.83; C16 3.14 0.07 2.46; H17 4.12 0.11 2.94; C18 2.56 -1.17 2.39; C19 3.08 -2.39 3.09; H20 3.02 -3.28 2.44; H21 4.12 -2.26 3.41; H22 2.46 -2.59 3.98; O23 1.27 -1.34 1.87; Al(s) 0.79 1.38 -0.05; Al(s) -1.79 0.56 0.13; Al(s) 1.08 -1.41 -0.01; Al(s) 3.42 1.83 0.15"}}, "notes": ["Whatever has over nine atoms other than H is in a wider cell than the rest. Each energy is taken against its own cell's clean slab.", "No barrier was sought between the gas and its adsorbed state."], "run_times": ["a search for a fragment's poses with the learned potential PET-MAD (167 atoms): 1,725 s on 16 vCPUs (AMD EPYC).", "a search for a step's saddles with the learned potential PET-MAD (167 atoms): 2,529 s on 16 vCPUs (Intel Xeon).", "rev-vdW-DF2 search for a saddle and its ends in our DFT code, with the learned potential PET-MAD choosing the steps (167 atoms): 2,082 s on 16 vCPUs (Intel Xeon).", "rev-vdW-DF2 relaxation of a slab in our DFT code (144 atoms): 128 s on 16 vCPUs (Intel Xeon).", "rev-vdW-DF2 single point on a slab in our DFT code, with a search for lower electronic states, 2 runs (144 atoms): 99 to 707 s each on 16 vCPUs (AMD EPYC, Intel Xeon).", "r²SCAN+rVV10 single point on a slab in our DFT code, with a search for lower electronic states, 2 runs (144 to 167 atoms): 380 to 745 s each on 16 vCPUs (Intel Xeon).", "optB88-vdW single point on a slab in our DFT code, with a search for lower electronic states, 2 runs (144 to 167 atoms): 102 to 132 s each on 16 vCPUs (AMD EPYC).", "RPBE single point on a slab in our DFT code, with a search for lower electronic states, 2 runs (144 to 167 atoms): 76 to 219 s each on 16 vCPUs (AMD EPYC, Intel Xeon).", "searches for saddles and their ends with a learned potential, and not DFT (167 atoms): 37 s on one shared H100.", "a run of our DFT code that needed more memory (167 atoms): 329 s on 16 vCPUs (AMD EPYC).", "rev-vdW-DF2 single point on a slab in our DFT code, with a search for lower electronic states (167 atoms): 557 s on 32 vCPUs (Intel Xeon).", "rev-vdW-DF2 force constants of an adsorbate by finite differences in our DFT code, 4 runs (167 atoms): 1,341 to 5,143 s each on 16 vCPUs (AMD EPYC, Intel Xeon)."]}